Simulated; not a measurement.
{"material": "WC", "space_group": "P-6m2 (187)", "method": "Plane-wave PAW DFT in our DFT code, on a perfect, fully ordered crystal, which may really be disordered, or stable only at another pressure or temperature. The main method, r²SCAN, relaxed it at 0 K within its space group, and searched its primitive cell for a lower electronic or magnetic state. Its Fermi surface is in r²SCAN, PBEsol, LAK (the meta-GGA of Lebeda, Aschebrock and Kümmel), HSE06 and r²SCAN with spin–orbit coupling, all from that structure and any moments, with no further search. Spin–orbit coupling is left out unless it's named. The interpolated bands were cut into sheets at a row of energies, for a thermal mean at 295 K, and Chambers's formula was summed over the electrons' semiclassical orbits on them, without magnetic breakdown. Except in any section on phonons, the scattering isn't calculated. Every state is assumed to have either the same mean free path λ or the same relaxation time, whose size then cancels from the weak-field Hall coefficient.", "definitions": "The Hall tensor R is that of E = (R B) × J, and is negative for electrons. Its mean is a third of its trace. The Hall density is 1/|eR|, from that mean, and counts the carriers only for a single round pocket. ρλ is the resistivity times an equal path, and its mean is that of the mean conductivity. The Hall mobility is the size of the mean R over the mean resistivity, so in an anisotropic metal it mixes directions. It's left out where the anisotropy is extreme, or puts it above the mobility for every choice of axes. The ballistic conductance is per area of the named plane. x lies along a, y in the plane of a and b, and z at right angles to both.", "tests": "Our tests, as shares of a Hall tensor's largest component (or of 0.5e-10 m³/C, if that is more), for assumed scattering: in the main method, finer meshes and sheets moved about 4,000 metals' tensors at 0 K by a median 0.3%, about one in 100 by over 10%, and the worst by 56%. Our own sum over the triangles stands in for the orbits where the usual sheets failed, where ρλ differs over tenfold between directions, or where the tensors at 0 and 295 K lie very far apart. In PBEsol, VASP with BoltzTraP2 repeated 131 cells of up to 8 atoms within a median 2.5% for equal paths and 5% for equal times, though a tenth were over about 20% off, and the worst 73%. The finer settings moved the mean transverse magnetoresistance at 100 T nm by a median 0.3% of itself and up to 20%, where it's over 0.001%. HSE06's k-mesh is twice as coarse as the others', and neither it nor the phonons' meshes were tested.", "lab_check": "Our Hall coefficients missed their lab check, which was fixed beforehand for equal paths. In 15 nonmagnetic compounds at room temperature, two of them silicides and none an aluminide, the main method's differed from the measured ones by a median 59%, with one sign wrong, and 5 of 14 elements' signs were wrong too. For equal times the compounds' differed by 57%, with no sign wrong. With the phonons' own scattering they differed by 39%, with no sign wrong, in the 14 that gave a value. Most of the measurements are of films or were read off figures, and three doubtful ones were left out. Other studies of three of our worst misses, which we looked for only afterwards, differ from those used by up to tenfold and lie nearer to ours, so these figures may overstate our errors up to twofold.", "with_the_phonons'_scattering": {"method": "The linearised Boltzmann equation was solved at 295 K, at each functional's own 0 K lattice and without spin–orbit coupling, with harmonic phonons and their couplings from density-functional perturbation theory. It leaves out thermal expansion, anharmonicity, defects and all other scattering. The mean free path is ρλ over the resistivity, averaged over three axes.", "by_method": {"r²SCAN": {"Hall_coefficient_1e-10_m3_C": {"field along a": 13.5, "field along c": 21.1, "mean": 16.0}, "resistivity_uohm_cm": {"along a": 12.7, "along c": 12.5, "mean": 12.6}, "mean_free_path_nm": 22.4, "Hall_mobility_cm2_V_s": 130.0, "cell_lengths_A": [2.913, 2.913, 2.836]}, "PBEsol": {"Hall_coefficient_1e-10_m3_C": {"field along a": 10.9, "field along c": 16.9, "mean": 12.9}, "resistivity_uohm_cm": {"along a": 10.7, "along c": 10.9, "mean": 10.8}, "mean_free_path_nm": 23.0, "Hall_mobility_cm2_V_s": 120.0, "cell_lengths_A": [2.899, 2.899, 2.827]}, "RPBE": {"Hall_coefficient_1e-10_m3_C": {"field along a": 12.6, "field along c": 19.2, "mean": 14.8}, "resistivity_uohm_cm": {"along a": 13.2, "along c": 12.9, "mean": 13.1}, "mean_free_path_nm": 20.9, "Hall_mobility_cm2_V_s": 110.0, "cell_lengths_A": [2.934, 2.934, 2.857]}}, "the_resistivity's_lab_check": "This method missed its lab check. At room temperature the main method differed from the measured phonon-limited resistivities of 10 compounds by a factor of 1.6 on average (7 too low). Studies of one compound can differ by 70%. It differed from 16 less certain values, most of which include defects' resistance, by a factor of 1.9 on average (15 too low)."}, "Hall_coefficient_at_295_K_for_assumed_scattering_1e-10_m3_C": {"r²SCAN": {"equal_mean_free_paths": {"field along a": 8.83, "field along c": 14.3, "mean": 10.7}, "equal_relaxation_times": {"field along a": 13.5, "field along c": 16.4, "mean": 14.5}}, "PBEsol": {"equal_mean_free_paths": {"field along a": 7.61, "field along c": 11.8, "mean": 9.01}, "equal_relaxation_times": {"field along a": 11.3, "field along c": 13.7, "mean": 12.1}}, "LAK": {"equal_mean_free_paths": {"field along a": 12.1, "field along c": 18.7, "mean": 14.3}, "equal_relaxation_times": {"field along a": 19.7, "field along c": 22.2, "mean": 20.5}}, "HSE06": {"equal_mean_free_paths": {"field along a": 12.4, "field along c": 16.1, "mean": 13.6}, "equal_relaxation_times": {"field along a": 21.4, "field along c": 24.2, "mean": 22.3}}, "r²SCAN with spin–orbit coupling": {"equal_mean_free_paths": {"field along a": 10.6, "field along c": 16.2, "mean": 12.5}, "equal_relaxation_times": {"field along a": 18.1, "field along c": 20.6, "mean": 18.9}}}, "its_mean_for_equal_paths": {"sign": "All 5 methods with a value have it positive, though they share that assumption.", "range_across_methods_1e-10_m3_C": 5.29, "as_percent_of_their_mean_size": 44.0}, "from_that_mean": {"r²SCAN": {"sign": "as of holes", "Hall_density_1e22_per_cm3": 0.585, "Hall_density_per_atom": 0.061, "Hall_mobility_for_each_nm_of_path_cm2_V_s": 3.8}, "PBEsol": {"sign": "as of holes", "Hall_density_1e22_per_cm3": 0.693, "Hall_density_per_atom": 0.0722, "Hall_mobility_for_each_nm_of_path_cm2_V_s": 3.58}, "LAK": {"sign": "as of holes", "Hall_density_1e22_per_cm3": 0.436, "Hall_density_per_atom": 0.0454, "Hall_mobility_for_each_nm_of_path_cm2_V_s": 3.93}, "HSE06": {"sign": "as of holes", "Hall_density_1e22_per_cm3": 0.457, "Hall_density_per_atom": 0.0476, "Hall_mobility_for_each_nm_of_path_cm2_V_s": 3.39}, "r²SCAN with spin–orbit coupling": {"sign": "as of holes", "Hall_density_1e22_per_cm3": 0.501, "Hall_density_per_atom": 0.0521, "Hall_mobility_for_each_nm_of_path_cm2_V_s": 3.95}}, "by_band_in_r²SCAN_for_equal_paths": {"about": "The bands near the Fermi level, upwards in energy, but for those with next to no part. Two that a screw axis sticks together on a face of the zone count as one.", "bands": [{"percent_of_the_conductivity": 66.8, "part_of_the_mean_Hall_coefficient_1e-10_m3_C": 14.5}, {"percent_of_the_conductivity": 33.2, "part_of_the_mean_Hall_coefficient_1e-10_m3_C": -3.8}]}, "magnetoresistance": {"about": "The rise of the resistivity in a field, in % and to no finer than 0.001, for equal paths. It depends only on the field times the path. A mean is over fields and currents along x, y and z. These values have no lab check.", "transverse_mean": {"r²SCAN": {"100 T nm": 0.54, "1000 T nm": 39.0}, "PBEsol": {"100 T nm": 0.51, "1000 T nm": 36.0}, "LAK": {"100 T nm": 0.71, "1000 T nm": 43.0}, "HSE06": {"100 T nm": 0.68, "1000 T nm": 41.0}, "r²SCAN with spin–orbit coupling": {"100 T nm": 0.73, "1000 T nm": 45.0}}, "longitudinal_mean": {"r²SCAN": {"100 T nm": 0.025, "1000 T nm": 0.83}, "PBEsol": {"100 T nm": 0.026, "1000 T nm": 0.88}, "LAK": {"100 T nm": 0.033, "1000 T nm": 0.85}, "HSE06": {"100 T nm": 0.03, "1000 T nm": 0.75}, "r²SCAN with spin–orbit coupling": {"100 T nm": 0.075, "1000 T nm": 1.8}}, "in_r²SCAN_at_100_T_nm": {"field along x": {"current along x": 0.033, "current along y": 0.35, "current along z": 0.58}, "field along y": {"current along x": 0.35, "current along y": 0.033, "current along z": 0.58}, "field along z": {"current along x": 0.7, "current along y": 0.7, "current along z": 0.009}}}, "Fermi_surface": {"r²SCAN": {"rho_lambda_1e-16_ohm_m2": {"along a": 26.7, "along c": 31.4, "mean": 28.1}, "mean_speed_1e5_m_s": 5.62, "ballistic_conductance_1e15_S_m2": {"(0001)": 0.224, "(10-10)": 0.269, "(11-20)": 0.269, "(10-11)": 0.271}}, "PBEsol": {"rho_lambda_1e-16_ohm_m2": {"along a": 23.8, "along c": 28.4, "mean": 25.2}, "mean_speed_1e5_m_s": 5.5, "ballistic_conductance_1e15_S_m2": {"(0001)": 0.244, "(10-10)": 0.3, "(11-20)": 0.3, "(10-11)": 0.303}}, "LAK": {"rho_lambda_1e-16_ohm_m2": {"along a": 36.3, "along c": 36.8, "mean": 36.5}, "mean_speed_1e5_m_s": 5.84, "ballistic_conductance_1e15_S_m2": {"(0001)": 0.19, "(10-10)": 0.202, "(11-20)": 0.202, "(10-11)": 0.21}}, "HSE06": {"rho_lambda_1e-16_ohm_m2": {"along a": 41.1, "along c": 38.7, "mean": 40.3}, "mean_speed_1e5_m_s": 6.74, "ballistic_conductance_1e15_S_m2": {"(0001)": 0.178, "(10-10)": 0.18, "(11-20)": 0.18, "(10-11)": 0.191}}, "r²SCAN with spin–orbit coupling": {"rho_lambda_1e-16_ohm_m2": {"along a": 30.4, "along c": 34.3, "mean": 31.6}, "mean_speed_1e5_m_s": 5.17, "ballistic_conductance_1e15_S_m2": {"(0001)": 0.204, "(10-10)": 0.237, "(11-20)": 0.237, "(10-11)": 0.242}}}, "at_0_K": {"Hall_coefficient_1e-10_m3_C": {"r²SCAN": {"equal_mean_free_paths": {"field along a": 8.82, "field along c": 14.4, "mean": 10.7}, "equal_relaxation_times": {"field along a": 13.6, "field along c": 16.6, "mean": 14.6}}, "HSE06": {"equal_mean_free_paths": {"field along a": 13.2, "field along c": 15.9, "mean": 14.1}, "equal_relaxation_times": {"field along a": 21.8, "field along c": 24.6, "mean": 22.7}}}, "largest_change_of_a_component_with_finer_meshes_and_sheets_in_r²SCAN": {"equal_mean_free_paths": {"1e-10_m3_C": 0.009, "percent_of_the_largest_component": 0.1}, "equal_relaxation_times": {"1e-10_m3_C": 0.01, "percent_of_the_largest_component": 0.1}}}, "second_code": {"method": "VASP 6.6.1's PBEsol bands on the same structure, interpolated by BoltzTraP2 and summed at 295 K by our own code. That interpolation converges slowly where bands cross, so its values on a coarser mesh are given too.", "no_result": "It ran out of memory."}, "copper_calculated_likewise": {"Hall_coefficient_at_295_K_1e-10_m3_C": {"with_the_phonons'_scattering": {"r²SCAN": -0.399, "PBEsol": -0.389, "RPBE": -0.477}, "equal_mean_free_paths": {"r²SCAN": -0.357, "PBEsol": -0.358, "LAK": -0.35, "HSE06": -0.375}, "equal_relaxation_times": {"r²SCAN": -0.452, "PBEsol": -0.453, "LAK": -0.444, "HSE06": -0.472}}, "transverse_magnetoresistance_at_100_T_nm_percent": {"r²SCAN": 0.027, "PBEsol": 0.027, "LAK": 0.027, "HSE06": 0.028}}, "structure_in_r²SCAN": {"conventional_cell": {"lengths_A": [2.9127, 2.9127, 2.8357], "angles_deg": [90.0, 90.0, 120.0]}, "primitive_vectors_A": [[2.9127, 0.0, 0.0], [-1.4563, 2.5224, 0.0], [0.0, 0.0, 2.8357]], "fractional_sites": [["W", 0.0, 0.0, 0.0], ["C", 0.3333, 0.6667, 0.5]]}, "run_times": ["r²SCAN relaxation of the crystal, with a search for lower electronic states, in our DFT code (2 atoms): 28 s on 16 vCPUs (AMD EPYC).", "r²SCAN Fermi sheets at 295 K, with their orbits in a magnetic field, in our DFT code (2 atoms): 21 s on 16 vCPUs (Intel Xeon).", "r²SCAN Fermi sheets at 0 K, with their orbits in a magnetic field, in our DFT code, 2 runs (2 atoms): 12 to 19 s each on 16 vCPUs (Intel Xeon).", "PBEsol Fermi sheets at 295 K, with their orbits in a magnetic field, in our DFT code (2 atoms): 18 s on 16 vCPUs (Intel Xeon).", "LAK Fermi sheets at 295 K, with their orbits in a magnetic field, in our DFT code (2 atoms): 11 s on 16 vCPUs (AMD EPYC).", "HSE06 Fermi sheets at 295 K, with their orbits in a magnetic field, in our DFT code (2 atoms): 14 s on 16 vCPUs (AMD EPYC).", "HSE06 Fermi sheets at 0 K, with their orbits in a magnetic field, in our DFT code (2 atoms): 10 s on 16 vCPUs (AMD EPYC).", "r²SCAN with spin–orbit coupling Fermi sheets at 295 K, with their orbits in a magnetic field, in our DFT code (2 atoms): 37 s on 16 vCPUs (Intel Xeon).", "r²SCAN phonons and their Hall coefficient, in our DFT code (2 atoms): 537 s on 32 vCPUs (Intel Xeon).", "PBEsol relaxation of the crystal, with a search for lower electronic states, in our DFT code (2 atoms): 15 s on 32 vCPUs (AMD EPYC).", "PBEsol phonons and their Hall coefficient, in our DFT code (2 atoms): 270 s on 32 vCPUs (AMD EPYC 9755).", "RPBE relaxation of the crystal, with a search for lower electronic states, in our DFT code (2 atoms): 16 s on 32 vCPUs (AMD EPYC).", "RPBE phonons and their Hall coefficient, in our DFT code (2 atoms): 289 s on 32 vCPUs (Intel Xeon)."]}